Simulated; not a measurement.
{"formula": "Au2P3", "space_group": "C2/m", "property": "Seebeck coefficient against doping and temperature", "of": {"carriers": "electrons"}, "method": {"name": "Boltzmann equation at a constant relaxation time, on r²SCAN's bands with spin–orbit coupling", "program": "The DFT code and BoltzTraP2 26.3.1", "known_error": "In our tests on six undoped semimetals at 300 K, it had the wrong sign in four, and missed the measured coefficients by 9 to 177 μV/K. In later tests with the DFT code on ScAs and WSi₂, whose bands overlap by over 1 eV, it had the right signs, and missed their small coefficients by up to 7 μV/K. Our only test on a doped crystal whose bands overlap by over 0.1 eV in r²SCAN was Cu₃SbSe₄, which is really a semiconductor, and there it missed measured coefficients by up to 340 μV/K."}, "notes": ["BoltzTraP2 interpolated the bands from 527 k-points that symmetry leaves distinct, and misses further points near the edges by about 2 meV.", "Each mass is that of one parabolic band with as many electrons and the same conductivity or Seebeck coefficient. Those are of the electrons alone, and count the undoped crystal's own among them.", "The values without an axis are for grains of all orientations side by side. In so low a symmetry the axes are the conductivity's principal ones, which are found anew at each doping and temperature.", "While one sign of carrier conducts, the coefficient depends on how the relaxation time changes with energy, and not on its length. The second set of values has scattering in proportion to the density of states, which in doped crystals missed measurements by more, nearly always falling short, and sometimes had the wrong sign. Among undoped semimetals it had the measured sign in CoSi, NbP, NbAs, TaAs and ScAs, but on r²SCAN's bands not in Fe₂VAl.", "Doping only moves the Fermi level in the static crystal's bands, which is crude at 10²¹ per cm³. Phonon drag and polarons are left out, and whether the crystal can be so doped or so heated isn't calculated."], "caution": "Some of these results are doubtful; see the notes after them.", "structure": {"cell": {"a": 5.892, "b": 14.453, "c": 4.736, "beta": 107.67}, "sites": [["Au", "4e", 0.25, 0.25, 0], ["Au", "4h", 0, 0.1099, 0.5], ["P", "4i", 0.318, 0, 0.0327], ["P", "8j", 0.1714, 0.378, 0.6789]], "relaxed_in": "r²SCAN", "starting_structure": "a measured one from the Crystallography Open Database"}, "values": {"net_doping_per_cm3": [1e+18, 1e+19, 1e+20, 1e+21], "seebeck_coefficient_microvolt_per_K": {"300 K": [8, 5, -23, -25], "600 K": [12, 7, -37, -52], "900 K": [9, 4, -44, -74]}, "seebeck_coefficient_with_scattering_by_density_of_states_microvolt_per_K": {"300 K": [-36, -39, -11, -12], "600 K": [-57, -56, -24, -3], "900 K": [-53, -51, -27, 14]}, "seebeck_coefficient_by_axis_microvolt_per_K": {"best conducting": {"300 K": [3, -1, -20, -18], "600 K": [8, 1, -36, -37], "900 K": [10, 4, -44, -55]}, "second": {"300 K": [27, 30, -39, -30], "600 K": [44, 46, -10, -59], "900 K": [42, 42, 2, -83]}, "third": {"300 K": [2, -2, -23, -41], "600 K": [-21, -27, -70, -79], "900 K": [-57, -62, -101, -107]}}, "conductivity_over_relaxation_time_1e18_per_ohm_m_s": {"300 K": [12, 12, 15, 73], "600 K": [13, 13, 16, 71], "900 K": [16, 16, 18, 69]}, "conductivity_over_relaxation_time_by_axis_1e18_per_ohm_m_s": {"best conducting": {"300 K": [25, 25, 33, 120], "600 K": [28, 28, 34, 110], "900 K": [32, 32, 36, 110]}, "second": {"300 K": [7.0, 6.7, 6.3, 56], "600 K": [8.2, 8.0, 7.0, 54], "900 K": [10, 10, 9.2, 52]}, "third": {"300 K": [3.7, 3.7, 6.1, 44], "600 K": [4.4, 4.5, 6.8, 45], "900 K": [5.8, 5.9, 8.0, 46]}}, "undoped_seebeck_coefficient_microvolt_per_K": {"300 K": 8, "600 K": 12, "900 K": 9}, "undoped_seebeck_coefficient_with_scattering_by_density_of_states_microvolt_per_K": {"300 K": -36, "600 K": -57, "900 K": -53}, "undoped_seebeck_coefficient_by_axis_microvolt_per_K": {"best conducting": {"300 K": 4, "600 K": 8, "900 K": 11}, "second": {"300 K": 26, "600 K": 44, "900 K": 42}, "third": {"300 K": 3, "600 K": -21, "900 K": -56}}, "undoped_conductivity_over_relaxation_time_1e18_per_ohm_m_s": {"300 K": 12, "600 K": 14, "900 K": 16}, "undoped_conductivity_over_relaxation_time_by_axis_1e18_per_ohm_m_s": {"best conducting": {"300 K": 25, "600 K": 28, "900 K": 32}, "second": {"300 K": 7.0, "600 K": 8.2, "900 K": 10}, "third": {"300 K": 3.7, "600 K": 4.4, "900 K": 5.8}}, "undoped_carriers_of_each_sign_per_cm3": {"300 K": 3.8e+19, "600 K": 4.9e+19, "900 K": 7e+19}, "fermi_level_above_the_conduction_band_bottom_eV": {"300 K": [0.2, 0.21, 0.34, 0.76], "600 K": [0.22, 0.23, 0.34, 0.75], "900 K": [0.24, 0.25, 0.34, 0.73]}, "conductivity_mass_in_electron_masses": {"300 K": [0.13, 0.14, 0.19, 0.39], "600 K": [0.15, 0.16, 0.2, 0.4], "900 K": [0.18, 0.18, 0.22, 0.41]}, "seebeck_mass_in_electron_masses": {"300 K": [0.16, 0.16, 0.18, 0.85], "600 K": [0.17, 0.17, 0.2, 0.87], "900 K": [0.21, 0.21, 0.25, 0.85]}, "highest_power_factor_over_relaxation_time_1e10_W_per_m_K2_s": {"300 K": 6.2, "600 K": 19, "900 K": 37}, "doping_at_that_power_factor_per_cm3": {"300 K": 6e+20, "600 K": 8e+20, "900 K": 1e+21}, "seebeck_coefficient_at_that_power_factor_microvolt_per_K": {"300 K": -36, "600 K": -58, "900 K": -74}, "overlap_of_these_bands_eV": 0.28}, "ground_state": {"method": "r²SCAN", "program": "dft", "energy_above_hull_meV_per_atom": 0, "magnetic_order": "none"}, "notes_on_the_results": {"notes": ["The undoped crystal's own electrons and holes change the coefficient by 10 μV/K or more up to 10¹⁹ per cm³ at 300 K, up to 10²⁰ at 600 K and up to 10²⁰ at 900 K, and the second set's often at heavier doping and lower temperature too. Those values, of which some even have their sign reversed, hang on the overlap, and on giving electrons and holes the same relaxation time. r²SCAN can close a real gap. HSE06 gives these bands no gap.", "The bands have an overlap of 0.28 eV, against an overlap of 0.20 eV without spin–orbit coupling. A narrow gap or an overlap can change much with the method, and these results with it.", "Within 0.3 eV of their bottom, the conduction bands have minima at the zone-boundary point k = (0, 0, 0.5) (one valley). Here k is in the reciprocal axes of the conventional cell. Valleys with a barrier of under 15 meV between them count as one.", "If the real crystal has a gap, even HSE06 may leave it too narrow or closed, since the structure was relaxed without one, which can move the bonds that set it.", "The undoped values hang on the overlap, and the coefficient above all on the assumption that electrons and holes have the same relaxation time. At 300, 600 and 900 K the two sets disagree even in its sign, so the bands alone don't settle it.", "The highest power factor is sought among the dopings of 10¹⁷ to 10²¹ per cm³ that give the coefficient the carriers' own sign, and leave the Fermi level within 0.5 eV of the overlap. At 900 K it is still rising at one of those limits. At 300, 600 and 900 K its coefficient is under 100 μV/K in size, so the carriers' own conduction of heat would leave a poor thermoelectric.", "The remaining notes are on the crystal's structure and ground state.", "The ground state's bands, in r²SCAN, touch or overlap only slightly, and that functional can close a real gap."]}, "run_times": {"this_property": ["r²SCAN+SOC single point with band energies, 3 runs (10 atoms, 280 k-points): from 48 s (bands at 229 k-points) to 51 s (bands at 77 k-points) on 16 vCPUs (AMD EPYC), summing to 2.5 min.", "BoltzTraP2, band interpolation and Boltzmann transport (10 atoms, 5 bands, 527 irreducible k-points): 10 s on 4 vCPUs (AMD EPYC).", "BoltzTraP2, band interpolation and search for valleys (10 atoms, 5 bands, 527 irreducible k-points): 6 s on 4 vCPUs (AMD EPYC).", "Together these used 41 vCPU-minutes."]}}